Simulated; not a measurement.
{"formula": "Rb3MgH5", "space_group": "I4/mcm", "property": "band gap under pressure", "method": {"name": "r²SCAN, from cells of slightly less and more volume with the shape and atoms relaxed, at 0 K", "program": "dft", "known_error": "In our tests of r²SCAN on nine mostly stiff crystals without moments, the gap's dE/d ln V was on average 1.0 eV from the measured one and its dE/dP 7 meV per GPa, though a soft crystal's error per GPa can be many times that."}, "notes": ["The remaining notes are on the crystal's structure and ground state.", "The gap in r²SCAN is typically 20 to 30% too narrow, by our tests."], "caution": "Some of these results are doubtful; see the notes after them.", "values": {"gap_slope_with_pressure_meV_per_GPa": -49.1, "gap_slope_with_log_volume_eV": 0.69, "least_direct_gap_slope_with_log_volume_eV": 1.16, "hydrostatic_bulk_modulus_GPa": 14.0}, "structure": {"cell": {"a": 7.886, "c": 12.295}, "sites": [["Rb", "4a", 0, 0, 0.25], ["Rb", "8h", 0.1795, 0.6795, 0], ["Mg", "4b", 0, 0.5, 0.25], ["H", "4c", 0, 0, 0], ["H", "16l", 0.1308, 0.6308, 0.3418]], "relaxed_in": "r²SCAN", "starting_structure": "a calculated one from the Materials Project"}, "ground_state": {"method": "r²SCAN", "program": "dft", "energy_above_hull_meV_per_atom": 15, "band_gap_eV": 3.46, "magnetic_order": "none"}, "notes_on_the_results": {"notes": ["With 2% less and more volume (steps of 0.02 in ln V), and the shape and atoms relaxed, the pressure changes by +0.29 and −0.27 GPa, which is a bulk modulus of 14.0 GPa. Each 1% of volume changes a by 0.38% and c by 0.23%.", "The r²SCAN gap changes by −14 meV when squeezed and by +14 meV when stretched, so dE/d ln V is 0.69 eV and dE/dP is −49.1 meV per GPa.", "The least direct gap changes by −24 meV when squeezed and by +23 meV when stretched, so its dE/d ln V is 1.16 eV and its dE/dP is −83.1 meV per GPa.", "A slope of under 1 eV in the volume is within the method's error, so even its sign is unsure.", "The remaining notes are on the crystal's structure and ground state.", "The crystal's relaxation began in space group P4/ncc with 36 atoms in the primitive cell, and ended within 0.03 Å of the higher symmetry of space group I4/mcm."]}, "run_times": {"this_property": ["r²SCAN relaxation in a fixed cell, 5 runs (18 atoms, 5×5×5 k-mesh): from 6 s (1 step) to 11 s (3 steps) on 16 vCPUs (AMD EPYC), summing to 40 s.", "r²SCAN single point with band energies, 3 runs (18 atoms, 3×3×3 k-mesh, bands at 33 k-points): 5 to 7 s each on 16 vCPUs (AMD EPYC), summing to 19 s.", "Together these used 16 vCPU-minutes."]}}